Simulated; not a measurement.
{"property": "core-level binding energies and their shifts (XPS)", "surface": "bare Ge(100), with buckled dimers (p(2×2))", "species": "What this step leaves on the surface.", "step": "Further dissociation, on bare Ge(100), with buckled dimers (p(2×2)): first Hf(NMe₂)₄ dissociates at its bond to NMe₂; and in this step the fragment gives NMe₂ to the face", "equation": "Hf(NMe₂)₃* → Hf(NMe₂)₂* + NMe₂*", "notation": "A star marks what is bound to the surface. NMe₂ is dimethylamido.", "molecules": ["Hf(NMe₂)₄, tetrakis(dimethylamido)hafnium (TDMAH)"], "structure_from": "r²SCAN+rVV10 in our DFT code relaxed it, after a search with a learned potential. In that functional the step's energy is +1.25 eV, where a negative one is downhill. That doesn't show that the step occurs, and the product may have lower forms.", "series": ["Core levels after a step on several surfaces: first Hf(NMe₂)₄ dissociates at its bond to NMe₂; and in this step the fragment gives NMe₂ to the face, changing the surface", "Core levels after a step on bare Ge(100), with buckled dimers (p(2×2)): first M(NMe₂)₄ dissociates at its bond to NMe₂; and in this step the fragment gives NMe₂ to the face, changing the central atom M", "Core levels after a step on bare Ge(100), with buckled dimers (p(2×2)): first HfL₄ dissociates at its bond to L; and in this step the fragment gives L to the face, changing the ligand L", "Core levels after a step on bare Ge(100), with buckled dimers (p(2×2)): Hf(NMe₂)₄ loses one NMe₂ after another, the first as it arrives from the gas, changing the number of ligands already lost"], "slab": "The slab was cut from the bulk crystal, with 7 atomic layers and an H-capped back. The lowest 2 layers and their H are held. Here its cell has 56 Ge, 40 H, Hf, 8 C and 4 N in all, on 1.28 nm², which makes 0.78 of the added species per nm². The p(2×2) buckling stands in for the real face's closely related c(4×2).", "definition": "A binding energy is the energy that takes one electron out of that atom's core shell, with the other electrons relaxed and the nuclei held, as in the main line of an X-ray photoelectron spectrum (XPS). It counts from the clean face's vacuum level, with the substrate's own lines held where they are on the clean face, as spectra are aligned in practice. A measured spectrum counts from the sample's Fermi level, and so lies several eV lower, so it's the distances between the lines here, the substrate's included, that compare with one. A shift is this line less the other, so that a positive one is a higher binding energy. Its initial-state part is the change in the depth of the shell's Kohn–Sham level without a hole, and its final-state part is the rest, which is negative where the hole is better screened. Satellites, multiplets and vibrations are left out.", "method": "Plane-wave PAW DFT in VASP 6.6.1, in r²SCAN, HSE06 and PBEsol, all on that one structure, with a cutoff of 450 eV, real-space projectors, Gaussian smearing of 0.05 eV, a shifted 2×2 mesh, and the Coulomb kernel cut off across the vacuum. The PAW files are Ge_d, H, Hf_sv_GW, C and N_GW. Each energy is the difference of two self-consistent total energies, with and without the hole (ΔSCF). The hole is spherical and has no spin, and the rest of the core is frozen. The runs have no spin. The electron leaves the slab. Our own classical correction turns the thin slab, with a hole in every cell, into a thick solid with one hole. It treats the hole as a charge in a layered dielectric (after Komsa and Pasquarello, Phys. Rev. Lett. 110, 095505, 2013), whose permittivity is the slab's own answer to a field in r²SCAN. With a hole the bands' fillings are held, with few or no empty bands, so VASP's warnings of too few bands and of their order are expected. The energy is minimised until a step gains under 3 meV, or for at most 16 steps (twice, if those still gain over 30), in PBEsol from the ground state's orbitals, and then in each other functional from the last one's. That aims at the state which grows out of the ground state, though where the hole pulls an empty level down, electrons can drift into it. Ge's 3d shell is in the valence, so a hole in its 3p shell stands in for one in 3d. HSE06 took one point of that mesh, plus r²SCAN's change from there to the whole mesh. Charges are Bader's, from critic2, and count the hole's own. They're only a rough guide to a shift, since a hole makes its atom's basin swell, and the border between two atoms of one element moves easily. So a species' gain of Bader electrons overstates what the hole draws from the slab, most of all where its atom is bonded to the surface. A bond here is a distance within about 0.4 Å of the sum of two covalent radii.", "scale": "The calculation gives only differences, so each functional is made to match one measured line of each element, which no shift depends on: Hf 4f7/2 at 14.2 eV from the Fermi level in hafnium (as given by the X-Ray Data Booklet), with HSE06 made to match r²SCAN on HfCl4 gas instead; N 1s at 405.52 eV in NH3 gas (as given by Jana and Herbert, 2023); C 1s at 290.84 eV in CH4 gas (as given by Wang and Chong, 2025); Ge 3d5/2 at 36.85 eV in GeH4 gas (our estimate from the unresolved doublet's 36.9 eV in Perry and Jolly, 1973, on a later calibration). ", "known_errors": "Our lab check was on bare and ended faces of Si, Ge, diamond and SiC, small organic molecules on Si and Ge, and bare III–V faces. r²SCAN missed 31 measured shifts between two lines of one element in one sample by 0.12 eV on average, or 25% of their mean size (HSE06 by 0.12 eV and PBEsol by 0.14 eV), and by 0.6 at most, and had the right sign in 24 of the 25 of 0.2 eV or more. It missed 6 distances between lines of unlike elements by 0.17 eV on average, or 0.06% (HSE06 by 0.16 eV and PBEsol by 0.24 eV), and by 0.3 at most. In a change of those from one species or surface to another it missed by 0.23 eV, or 25% of the changes' mean size. That met our own marks. It had no case like this one, with such a species on this sort of substrate, so these values' errors may be larger. A transition metal's own line in a compound is less sure: r²SCAN missed 6 measured shifts of Ti, Cr, Fe and Co between gases by 0.45 eV on average, or 18% (HSE06 by 0.30 eV). The scale of Hf is set in a metallic crystal, and carries over to other materials less well. On such scales r²SCAN's binding energies of gases were off from measurements by -0.1 to +0.1 eV for Sn, -1.2 to -0.3 eV for Ti, -1.1 to -0.3 eV for Cr, +0.3 to +0.4 eV for Fe and +0.2 to +0.9 eV for Co (at most 0.3%), and no other element was tested. A distance between such a line and another element's has that error too, and shifts between like compounds should be surer. On the molecules by which we chose the PAW files, r²SCAN's shifts differed on average from those of all-electron PySCF, whose whole core relaxes, by 0.04 eV for Hf (2%; 3 molecules; 0.25 eV in the final-state part alone), 0.04 eV for N (1%; 8 molecules; 0.02 eV in the final-state part alone), 0.05 eV for C (1%; 10 molecules; 0.03 eV in the final-state part alone) and 0.04 eV for Ge (1%; 5 molecules; 0.10 eV in the final-state part alone). In tests on a few insulators and semiconductors, a line moved by 0.03 eV on average and 0.16 at most with the holes twice as far apart, at the same coverage (21 holes, in PBEsol); by 0.03 eV on average and 0.10 at most with a thicker slab (9 holes, in PBEsol); by 0.01 eV on average and 0.08 at most with a finer k-mesh (15 holes, in PBEsol); by 0.03 eV on average and 0.13 at most with a cutoff of 600 eV and exact projectors (9 holes, in r²SCAN). No shift of a surface species from a free molecule was checked against measurements, and such a one also has the error of the face's vacuum level. The lines are for this coverage, and include the field of the species in the other cells. In three PBEsol tests outside metals, a quarter of the coverage moved a line by 0.14 to 0.37 eV, or 14 to 27% of the species' change to the vacuum level. A line also depends on its structure: bonds 0.02 Å shorter moved one molecule's Hf 4f by 0.22 eV.", "substrate": {"about": "Its own lines are of a hole on one atom near the clean slab's middle, which is only 4 Å under its outermost atoms, moved by their initial-state shifts to the mean of that element's atoms there.", "binding_energy_eV": {"Ge 3d5/2": {"r²SCAN": 33.8, "HSE06": 33.82, "PBEsol": 33.82}}, "standard_deviation_of_those_atoms'_levels_in_r²SCAN_eV": {"Ge": 0.07}, "electronic_permittivity_in_the_slab's_middle_in_r²SCAN": 15.7, "change_of_the_vacuum_level_from_the_clean_face's_in_r²SCAN_eV": -1.48}, "lines": [{"line": "Hf 4f7/2", "atom": "Hf1", "which_is": "Hf in C6H18HfN3, bonded to 2 N and 2 H, and to 2 Ge of the surface", "atoms_like_it_with_itself": 1, "bond_lengths_ang": {"N": [2.0, 2.09], "H": [2.16, 2.21], "surface Ge": [2.64, 2.77]}, "height_over_the_clean_face's_outermost_heavy_atom_ang": 0.8, "doubt": "Its energy was slow to settle, probably as electrons drifted into a level that the hole pulls down. So every functional's value may include some or all of that transfer, and a measured line may be split, or lie higher. ", "binding_energy_eV": {"r²SCAN": 20.86, "HSE06": 20.85, "PBEsol": 20.5}, "shifts": [{"from": "free Hf(NMe2)4's Hf bonded to 4 N", "eV": {"r²SCAN": 0.67, "HSE06": 0.66, "PBEsol": 0.58}, "initial-state_part_in_r²SCAN_eV": 3.06, "final-state_part_in_r²SCAN_eV": -2.39}], "in_r²SCAN": {"bader_charge_without_and_with_the_hole_e": [1.96, 1.66], "species'_gain_of_bader_electrons_with_the_hole": 0.83, "correction_for_the_hole's_images_already_included_eV": 2.42}}, {"line": "N 1s", "atom": "N2", "which_is": "N in C6H18HfN3, bonded to 2 C, and to Ge of the surface", "atoms_like_it_with_itself": 1, "bond_lengths_ang": {"C": [1.4, 1.45], "surface Ge": [1.91]}, "height_over_the_clean_face's_outermost_heavy_atom_ang": 1.2, "binding_energy_eV": {"r²SCAN": 403.14, "HSE06": 403.07, "PBEsol": 403.21}, "shifts": [{"from": "free Hf(NMe2)4's N bonded to 2 C and Hf", "eV": {"r²SCAN": 0.18, "HSE06": 0.07, "PBEsol": 0.08}, "initial-state_part_in_r²SCAN_eV": 2.11, "final-state_part_in_r²SCAN_eV": -1.93}], "in_r²SCAN": {"bader_charge_without_and_with_the_hole_e": [-1.28, -1.21], "species'_gain_of_bader_electrons_with_the_hole": 0.38, "correction_for_the_hole's_images_already_included_eV": 2.5}}, {"line": "C 1s", "atom": "C3", "which_is": "C in C6H18HfN3, bonded to 3 H and N", "atoms_like_it_with_itself": 2, "bond_lengths_ang": {"H": [1.09, 1.1, 1.1], "N": [1.45]}, "height_over_the_clean_face's_outermost_heavy_atom_ang": 2.1, "binding_energy_eV": {"r²SCAN": 290.5, "HSE06": 290.44, "PBEsol": 290.39}, "shifts": [{"from": "free Hf(NMe2)4's C bonded to 3 H and N (the mean of 8 such atoms, at 290.92 eV in r²SCAN, which lie from 290.85 to 290.98)", "eV": {"r²SCAN": -0.41, "HSE06": -0.5, "PBEsol": -0.5}, "initial-state_part_in_r²SCAN_eV": 1.33, "final-state_part_in_r²SCAN_eV": -1.74}], "in_r²SCAN": {"bader_charge_without_and_with_the_hole_e": [0.36, -0.79], "species'_gain_of_bader_electrons_with_the_hole": 0.26, "range_of_the_like_atoms'_initial-state_shifts_from_this_one_eV": [0.0, 0.23], "correction_for_the_hole's_images_already_included_eV": 2.63}}, {"line": "C 1s", "atom": "C4", "which_is": "C in C6H18HfN3, bonded to 3 H and N", "atoms_like_it_with_itself": 4, "bond_lengths_ang": {"H": [1.09, 1.09, 1.1], "N": [1.46]}, "height_over_the_clean_face's_outermost_heavy_atom_ang": 2.2, "binding_energy_eV": {"r²SCAN": 291.33, "HSE06": 291.31, "PBEsol": 291.16}, "shifts": [{"from": "free Hf(NMe2)4's C bonded to 3 H and N (the mean of 8 such atoms, at 290.92 eV in r²SCAN, which lie from 290.85 to 290.98)", "eV": {"r²SCAN": 0.41, "HSE06": 0.37, "PBEsol": 0.27}, "initial-state_part_in_r²SCAN_eV": 2.08, "final-state_part_in_r²SCAN_eV": -1.67}], "in_r²SCAN": {"bader_charge_without_and_with_the_hole_e": [0.34, -0.78], "species'_gain_of_bader_electrons_with_the_hole": 0.3, "range_of_the_like_atoms'_initial-state_shifts_from_this_one_eV": [-0.04, 0.38], "correction_for_the_hole's_images_already_included_eV": 2.66}}, {"line": "N 1s", "atom": "N5", "which_is": "N in C6H18HfN3, bonded to 2 C and Hf, and to Ge of the surface", "atoms_like_it_with_itself": 1, "bond_lengths_ang": {"C": [1.46, 1.47], "Hf": [2.09], "surface Ge": [2.24]}, "height_over_the_clean_face's_outermost_heavy_atom_ang": 1.5, "binding_energy_eV": {"r²SCAN": 404.27, "HSE06": 404.31, "PBEsol": 404.3}, "shifts": [{"from": "free Hf(NMe2)4's N bonded to 2 C and Hf", "eV": {"r²SCAN": 1.31, "HSE06": 1.31, "PBEsol": 1.17}, "initial-state_part_in_r²SCAN_eV": 3.42, "final-state_part_in_r²SCAN_eV": -2.11}], "in_r²SCAN": {"bader_charge_without_and_with_the_hole_e": [-1.3, -1.22], "species'_gain_of_bader_electrons_with_the_hole": 0.42, "correction_for_the_hole's_images_already_included_eV": 2.52}}, {"line": "N 1s", "atom": "N6", "which_is": "N in C6H18HfN3, bonded to 2 C and Hf", "atoms_like_it_with_itself": 1, "bond_lengths_ang": {"C": [1.45, 1.45], "Hf": [2.0]}, "height_over_the_clean_face's_outermost_heavy_atom_ang": 2.1, "doubt": "Its energy was slow to settle, probably as electrons drifted into a level that the hole pulls down. So every functional's value may include some or all of that transfer, and a measured line may be split, or lie higher. ", "binding_energy_eV": {"r²SCAN": 403.49, "HSE06": 403.49, "PBEsol": 403.55}, "shifts": [{"from": "free Hf(NMe2)4's N bonded to 2 C and Hf", "eV": {"r²SCAN": 0.53, "HSE06": 0.49, "PBEsol": 0.42}, "initial-state_part_in_r²SCAN_eV": 2.34, "final-state_part_in_r²SCAN_eV": -1.81}], "in_r²SCAN": {"bader_charge_without_and_with_the_hole_e": [-1.28, -1.2], "species'_gain_of_bader_electrons_with_the_hole": 0.4, "correction_for_the_hole's_images_already_included_eV": 2.66}}, {"line": "N 1s", "atom": "N7", "which_is": "N in C2H6N, bonded to 2 C, and to Ge of the surface", "atoms_like_it_with_itself": 1, "bond_lengths_ang": {"C": [1.45, 1.45], "surface Ge": [1.88]}, "height_over_the_clean_face's_outermost_heavy_atom_ang": 1.3, "binding_energy_eV": {"r²SCAN": 402.73, "HSE06": 402.69, "PBEsol": 402.83}, "shifts": [{"from": "free Hf(NMe2)4's N bonded to 2 C and Hf", "eV": {"r²SCAN": -0.23, "HSE06": -0.31, "PBEsol": -0.3}, "initial-state_part_in_r²SCAN_eV": 1.53, "final-state_part_in_r²SCAN_eV": -1.76}], "in_r²SCAN": {"bader_charge_without_and_with_the_hole_e": [-1.24, -1.2], "species'_gain_of_bader_electrons_with_the_hole": 0.32, "correction_for_the_hole's_images_already_included_eV": 2.54}}, {"line": "C 1s", "atom": "C8", "which_is": "C in C2H6N, bonded to 3 H and N", "atoms_like_it_with_itself": 2, "bond_lengths_ang": {"H": [1.09, 1.1, 1.11], "N": [1.45]}, "height_over_the_clean_face's_outermost_heavy_atom_ang": 1.5, "binding_energy_eV": {"r²SCAN": 290.15, "HSE06": 290.11, "PBEsol": 290.06}, "shifts": [{"from": "free Hf(NMe2)4's C bonded to 3 H and N (the mean of 8 such atoms, at 290.92 eV in r²SCAN, which lie from 290.85 to 290.98)", "eV": {"r²SCAN": -0.77, "HSE06": -0.83, "PBEsol": -0.83}, "initial-state_part_in_r²SCAN_eV": 0.91, "final-state_part_in_r²SCAN_eV": -1.68}], "in_r²SCAN": {"bader_charge_without_and_with_the_hole_e": [0.36, -0.77], "species'_gain_of_bader_electrons_with_the_hole": 0.18, "range_of_the_like_atoms'_initial-state_shifts_from_this_one_eV": [0.0, 0.05], "correction_for_the_hole's_images_already_included_eV": 2.6}}, {"line": "Ge 3d5/2", "atom": "Ge9", "which_is": "surface Ge bonded to 4 Ge, and to Hf of the species", "atoms_like_it_with_itself": 1, "bond_lengths_ang": {"Ge": [2.46, 2.49, 2.54, 2.59], "species Hf": [2.77]}, "height_over_the_clean_face's_outermost_heavy_atom_ang": -1.8, "binding_energy_eV": {"r²SCAN": 33.91, "HSE06": 33.96, "PBEsol": 33.91}, "shifts": [{"from": "the substrate's own line", "eV": {"r²SCAN": 0.11, "HSE06": 0.14, "PBEsol": 0.09}, "initial-state_part_in_r²SCAN_eV": 0.15, "final-state_part_in_r²SCAN_eV": -0.04}], "in_r²SCAN": {"bader_charge_without_and_with_the_hole_e": [-0.36, -0.63], "correction_for_the_hole's_images_already_included_eV": 2.32}}, {"line": "Ge 3d5/2", "atom": "Ge10", "which_is": "surface Ge bonded to 3 Ge, and to Hf of the species", "atoms_like_it_with_itself": 1, "bond_lengths_ang": {"Ge": [2.48, 2.51, 2.59], "species Hf": [2.64]}, "height_over_the_clean_face's_outermost_heavy_atom_ang": -0.4, "binding_energy_eV": {"r²SCAN": 33.53, "HSE06": 33.6, "PBEsol": 33.58}, "shifts": [{"from": "the substrate's own line", "eV": {"r²SCAN": -0.27, "HSE06": -0.22, "PBEsol": -0.25}, "initial-state_part_in_r²SCAN_eV": -0.26, "final-state_part_in_r²SCAN_eV": -0.01}], "in_r²SCAN": {"bader_charge_without_and_with_the_hole_e": [-0.34, -0.6], "correction_for_the_hole's_images_already_included_eV": 2.35}}, {"line": "Ge 3d5/2", "atom": "Ge11", "which_is": "surface Ge bonded to 3 Ge, and to N of the species", "atoms_like_it_with_itself": 2, "bond_lengths_ang": {"Ge": [2.45, 2.48, 2.51], "species N": [1.88]}, "height_over_the_clean_face's_outermost_heavy_atom_ang": -0.5, "binding_energy_eV": {"r²SCAN": 34.02, "HSE06": 34.07, "PBEsol": 34.0}, "shifts": [{"from": "the substrate's own line", "eV": {"r²SCAN": 0.22, "HSE06": 0.25, "PBEsol": 0.18}, "initial-state_part_in_r²SCAN_eV": 0.04, "final-state_part_in_r²SCAN_eV": 0.18}], "in_r²SCAN": {"bader_charge_without_and_with_the_hole_e": [0.52, 0.27], "correction_for_the_hole's_images_already_included_eV": 2.37}}, {"line": "Ge 3d5/2", "atom": "Ge12", "which_is": "surface Ge bonded to 3 Ge, and to N of the species", "atoms_like_it_with_itself": 1, "bond_lengths_ang": {"Ge": [2.51, 2.54, 2.55], "species N": [2.24]}, "height_over_the_clean_face's_outermost_heavy_atom_ang": -0.6, "binding_energy_eV": {"r²SCAN": 34.32, "HSE06": 34.43, "PBEsol": 34.27}, "shifts": [{"from": "the substrate's own line", "eV": {"r²SCAN": 0.52, "HSE06": 0.61, "PBEsol": 0.45}, "initial-state_part_in_r²SCAN_eV": 0.5, "final-state_part_in_r²SCAN_eV": 0.02}], "in_r²SCAN": {"bader_charge_without_and_with_the_hole_e": [0.17, -0.05], "correction_for_the_hole's_images_already_included_eV": 2.33}}], "agreement_of_the_functionals": {"shifts_whose_sign_they_agree_on": 10, "shifts_whose_sign_they_disagree_on": 0, "other_shifts_within_0.1_eV_of_zero_in_one_or_more": 2, "their_mean_span": "0.10 eV, or 21% of the shifts' mean size"}, "clean_face's_top_atoms'_binding_energies_in_r²SCAN_eV": ["Ge bonded to 3 Ge, 0.0 Å deep: 33.29", "Ge bonded to 4 Ge, 1.6 Å deep: 33.65", "Ge bonded to 3 Ge, 0.8 Å deep: 33.86"], "structure": {"about": "In Å, with z along the outward normal. The atoms with lines are numbered, and the rest of the species and the slab's nearest atoms follow.", "cell_ang": [[11.313, 0.0, 0.0], [0.0, 11.313, 0.0], [0.0, 0.0, 24.0]], "atoms": ["Hf1 0.00 0.00 0.00", "N2 -0.97 3.93 0.41", "C3 -2.06 3.50 1.26", "C4 2.72 1.39 1.41", "N5 1.94 0.39 0.69", "N6 -1.51 -0.03 1.31", "N7 2.04 7.08 0.50", "C8 3.18 6.20 0.66", "Ge9 0.70 -0.45 -2.64", "Ge10 -0.35 -2.33 -1.19", "Ge11 1.54 7.33 -1.29", "Ge12 2.78 0.30 -1.38", "C 0.98 6.75 1.43", "H 0.13 7.42 1.30", "H 0.60 5.72 1.32", "H 1.35 6.86 2.46", "H 3.57 6.26 1.69", "H 3.99 6.48 -0.02", "H 2.94 5.14 0.47", "C 0.09 3.02 0.35", "H -1.70 3.37 2.29", "H -2.85 4.26 1.27", "H -2.51 2.55 0.93", "H 0.98 3.45 -0.13", "H -0.16 2.12 -0.36", "H 0.35 2.62 1.33", "C -1.33 0.38 2.69", "C -2.85 -0.54 1.06", "H -0.33 0.80 2.85", "H -1.45 -0.47 3.37", "H -2.05 1.15 2.98", "H -2.95 -0.85 0.02", "H -3.06 -1.42 1.69", "H -3.61 0.22 1.27", "C 1.97 -0.92 1.37", "H 2.72 2.34 0.88", "H 2.32 1.53 2.42", "H 3.76 1.06 1.50", "H 2.87 -1.50 1.13", "H 1.85 -0.80 2.45", "H 1.15 -1.60 0.99", "Ge -1.50 4.64 -1.28", "Ge 3.48 8.25 -2.48", "Ge 2.11 -1.85 -4.10", "Ge -2.21 -3.36 -2.46", "Ge 0.54 5.38 -2.45", "Ge -0.81 1.09 -3.88", "Ge 3.61 2.46 -2.35", "Ge 4.55 -1.47 -0.88", "Ge -2.23 2.56 -2.48", "Ge -3.29 -4.93 -0.83", "Ge -5.95 3.48 -0.85", "Ge -4.36 1.73 -1.67", "Ge -5.17 -0.42 -2.48", "Ge 4.84 1.07 -4.00", "Ge -4.92 -6.08 -2.37"]}, "run_times": ["the ground state of a slab in VASP, in PBEsol and then r²SCAN, with its answer to a field (109 atoms): 1,968 s on 16 vCPUs (AMD EPYC).", "the ground state of a slab in VASP, in PBEsol and then r²SCAN and then HSE06 (109 atoms): 2,679 s on 16 vCPUs (Intel Xeon).", "a core hole of a slab in VASP, in PBEsol and then r²SCAN, 12 runs (109 atoms): 622 to 1,356 s each on 16 vCPUs (AMD EPYC, Intel Xeon).", "a core hole of a slab in VASP, in PBEsol and then r²SCAN and then HSE06, 12 runs (109 atoms): 1,511 to 3,278 s each on 16 vCPUs (AMD EPYC, Intel Xeon)."]}